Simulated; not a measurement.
{"formula": "CoS2O6F2", "space_group": "P-3", "property": "relaxed structure and formation energy", "method": {"name": "r²SCAN+U+rVV10 (U = 2.3 eV on Co)", "program": "dft", "known_error": "On oxides and halides with a U in our tests, it missed measured formation enthalpies by 0.03 eV per atom and volumes by 2% on average. Its competing phases and elements may have used any of our builds. Put on one zero, their energies agreed within 0.13 meV per atom in nine of ten, but about one magnetic run in fifty ended in another state."}, "notes": ["The hull is built from a list of measured and predicted phases of these elements, in the same method. Most of those were relaxed by a learned potential and then loosely by DFT, which in a few left the potential's cell as it was.", "The energies of the metals with a U, and of O₂, F₂ and Cl₂, each have a shift that is fitted to measured formation enthalpies.", "In our tests on fluorides of Cr and Co, the method favoured the metal's higher valence by about 0.2 eV per metal atom, which bears on the energy above the hull.", "Our list of phases has no other structure of this formula, so none was compared.", "In our tests on oxides, the gap in r²SCAN with a U missed measured ones by 0.5 eV on average, and was about as often too wide as too narrow.", "r²SCAN+U+rVV10 can choose the wrong magnetic order, or give one to a crystal that really has none."], "caution": "Some of these results are doubtful; see the notes after them.", "values": {"formation_energy_eV_per_atom": -1.643, "energy_above_hull_meV_per_atom": 0, "band_gap_eV": 3.75, "gap_is_direct": false, "least_direct_gap_eV": 3.85, "density_g_per_cm3": 3.01, "volume_Å3_per_atom": 12.89, "magnetic_order": "ferromagnetic", "kind_of_order_is_decided_in_this_method": false, "net_moment_μB_per_formula_unit": 3.0, "dimensions_of_bonding": 2, "is_polar": false, "nearest_neighbours_Å": {"S–O": 1.45, "S–F": 1.56, "Co–O": 2.08}, "neighbours": {"Co": "6 O at 2.08 Å [CoO₆ octahedron]", "S": "3 O at 1.45 Å and 1 F at 1.56 Å", "O": "1 S at 1.45 Å and 1 Co at 2.08 Å (S–O–Co 134°)", "F": "1 S at 1.56 Å"}, "lowest_mixture_of_other_formulas": [{"formula": "CoSO4", "space_group": "Cmcm", "share_of_atoms": 0.545, "formation_energy_eV_per_atom": -1.533, "structure_is_from": "the Materials Project"}, {"formula": "SO2F2", "space_group": "P4_12_12", "share_of_atoms": 0.455, "formation_energy_eV_per_atom": -1.679, "structure_is_from": "the Materials Project"}], "energy_above_that_mixture_meV_per_atom": -44}, "structure": {"cell": {"a": 4.958, "c": 6.661}, "sites": [["Co", "1a", 0, 0, 0], ["S", "2d", "1/3", "2/3", 0.2318], ["O", "6g", 0.0652, 0.3692, 0.1812], ["F", "2d", "1/3", "2/3", 0.4655]], "relaxed_in": "r²SCAN+U+rVV10 (U = 2.3 eV on Co)", "before_relaxation": {"source": "a guess, made by putting other elements into another crystal's structure, and relaxing or resizing it with learned potentials", "space_group": "P-3", "cell": {"a": 4.947, "c": 6.966}, "sites": [["Co", "1a", 0, 0, 0], ["S", "2d", "1/3", "2/3", 0.2243], ["O", "6g", 0.0676, 0.3687, 0.1756], ["F", "2d", "1/3", "2/3", 0.447]]}}, "notes_on_the_results": {"notes": ["DFT reaches this structure both by itself and after a learned potential has taken the relaxation's first steps. No distortion of lower symmetry was looked for, except any that an order of spins or orbitals brings, so the crystal may be unstable against one.", "The lowest orders that were compared lie within 1 meV per magnetic atom of each other, so in this method the crystal would order only below about 10 K, if at all, unless other pairs of spins couple more strongly.", "Through its 6 O, Co shares corners with 6 S. Through its 3 O and 1 F, S shares corners with 3 Co.", "The strongest bonds, judged by their lengths, form layers, and the shortest contact between those is F–F at 2.90 Å.", "The formation energy is relative to Co's fitted energy, orthorhombic S₈, O₂'s fitted energy and F₂'s fitted energy.", "The magnetic order is undecided, since the lowest states are too close to rank with confidence.", "Occupations of the d shells' natural orbitals, out of 1 for each spin, with U = 2.3 eV on Co: Co, majority 1.00 × 3, 0.99 × 2 and minority 0.99 × 2, 0.09 × 2, 0.03.", "The electrons with a U may settle in several states, and this is the lowest that a search found in this cell.", "The band gap is indirect, from M to A. Both edges of the gap belong to the minority spin. The least direct gap within one spin lies at M."]}, "run_times": {"relaxation_and_ground_state": ["The learned potential PET-OMat, first guess at the structure, which DFT may not use (11 atoms): 7 s on 4 vCPUs (AMD EPYC).", "r²SCAN+U+rVV10 single point, 10 runs (11 atoms, spin-polarised): from 9 s (36 k-points, light settings) to 12 s (96 k-points, light settings) on 4 vCPUs (AMD EPYC), summing to 1.7 min.", "r²SCAN+U+rVV10 single point, 3 runs (22 atoms, spin-polarised, light settings): from 8 s (50 k-points) to 10 s (48 k-points) on 16 vCPUs (AMD EPYC), summing to 27 s.", "r²SCAN+U+rVV10 search for the lowest filling of the orbitals, 3 runs (11 atoms, 18 k-points, spin-polarised, light settings): 10 to 23 s each on 4 vCPUs (AMD EPYC), summing to 56 s.", "r²SCAN+U+rVV10 relaxation, 5 runs (spin-polarised): from 8 s (11 atoms, 81 k-points, 2 steps) to 13 s (11 atoms, 75 k-points, 10 steps) on 16 vCPUs (AMD EPYC), summing to 53 s.", "r²SCAN+U+rVV10 single point (11 atoms, 81 k-points, light settings): 13 s on 4 vCPUs (AMD EPYC).", "r²SCAN+U+rVV10 single point with band energies, 2 runs (11 atoms, 288 k-points, spin-polarised): 9 s (bands at 33 k-points) and 13 s (bands at 88 k-points) on 16 vCPUs (AMD EPYC).", "Together these used 39 vCPU-minutes."]}}